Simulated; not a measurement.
{"formula": "AgMoO2(PO4)", "space_group": "P2_1/c", "property": "point defect", "of": {"defect": "interstitial Ag"}, "method": {"name": "DD-RSH-CAM supercell at one k-point, with the atoms held where r²SCAN left them after a search in PBEsol, and corrected for its size", "program": "VASP 6.6.1, with our DFT code for the band gap and the permittivities, and pydefect 0.10.1 for the correction"}, "notes": ["Charges from +3 to −1 were calculated, in a supercell of 144 atoms whose images lie 12.7 Å apart. There, at one mean-value k-point, away from Γ, VASP relaxed twelve defect structures with PBEsol, and then, with r²SCAN, the best at each charge that the defect held. A relaxation stops, often at its first step in the second functional, once it is predicted to gain under 4 meV more in the first or 8 meV in the second, and that gain is counted. One that runs out of steps may have up to 50 meV left. The size correction (after Kumagai and Oba) uses a static permittivity of 12.9 to 18.3 by axis.", "VASP then ran DD-RSH-CAM on four of the defect's structures and on the perfect cell, with the atoms held. Those are the states that were stable in r²SCAN or might become so, with any other spin that lay lowest in PBEsol but that neither of the two could hold, and the hybrid hasn't tested any other charge. The valence-band top is the perfect cell's highest level, moved by r²SCAN's step from its k-point to the true top, and the gap of 4.8 eV is DD-RSH-CAM's by our DFT code. DD-RSH-CAM's share of exact exchange falls from 100% at short range to 23% at long range, which is the inverse of the crystal's electronic permittivity, and is half way between at 0.4 Å. Where a band edge is made of d levels whose shell isn't full, DD-RSH-CAM's gap can be far too wide: by 1 to 3 eV in the monoxides from MnO to NiO (Liu et al., 2020, J. Phys.: Condens. Matter 32, 015502). In our tests it is 0.7 eV too wide in TiO₂, whose shell is empty, and in LiCoO₂, whose cobalt has no moment, it is 6.5 eV where HSE06 gives 4.2.", "Where Ag has a partly filled d or f shell, its levels are less sure, since its structures and spins come from semilocal functionals, and a hybrid too can misplace such a shell.", "Each charge's spin was chosen at a k-point that splits degenerate levels, and in PBEsol unless another came close there, so a higher one may be the true one. Only its likeliest places were calculated, so a lower one may have been missed. Only the nearest neighbours are listed, so longer bonds may be left out.", "The remaining notes are on the crystal's structure and ground state.", "r²SCAN puts Cu's and Ag's filled d levels too high, so such a compound's gap is typically 0.8 to 1.5 eV too narrow, and can close."], "caution": "Some of these results are doubtful; see the notes after them.", "values": {"host_band_gap_eV": 4.83, "stable_charges": [2, 1, 0], "further_charges_may_be_stable": true, "transition_levels": [{"charges": "+2/+1", "above_valence_band_eV": 0.47, "below_conduction_band_eV": 4.36}, {"charges": "+1/0", "above_valence_band_eV": 3.45, "below_conduction_band_eV": 1.37}]}, "structure": {"cell": {"a": 6.346, "b": 11.924, "c": 13.408, "beta": 115.66}, "sites": [["Ag", "4e", 0.0829, 0.213, 0.1255], ["Ag", "4e", 0.3725, 0.7019, 0.8587], ["Mo", "4e", 0.1438, 0.1014, 0.8851], ["Mo", "4e", 0.3759, 0.6019, 0.1311], ["P", "4e", 0.1897, 0.1129, 0.4356], ["P", "4e", 0.3663, 0.5414, 0.6233], ["O", "4e", 0.0373, 0.1644, 0.7556], ["O", "4e", 0.0626, 0.5683, 0.1208], ["O", "4e", 0.1072, 0.9613, 0.8581], ["O", "4e", 0.1492, 0.6164, 0.5959], ["O", "4e", 0.1957, 0.2374, 0.4656], ["O", "4e", 0.2741, 0.6752, 0.0078], ["O", "4e", 0.2918, 0.0704, 0.0624], ["O", "4e", 0.2955, 0.096, 0.3526], ["O", "4e", 0.3342, 0.0509, 0.5429], ["O", "4e", 0.444, 0.7037, 0.2316], ["O", "4e", 0.4765, 0.1083, 0.9174], ["O", "4e", 0.4961, 0.5248, 0.7476]], "relaxed_in": "r²SCAN", "starting_structure": "a calculated one from the Materials Project"}, "ground_state": {"method": "r²SCAN", "program": "our DFT code", "energy_above_hull_meV_per_atom": 0, "magnetic_order": "none"}, "notes_on_the_results": {"notes": ["As the Fermi level rises through the gap, the defect's charge goes from +2 to +1, then 0. (+2/+1) lies 0.47 eV above the valence-band top and 4.36 eV below the conduction-band bottom. (+1/0) lies 3.45 eV above the valence-band top and 1.37 eV below the conduction-band bottom. No negative state was found to be stable in the gap (but no starting structure put a second electron into the first one's distortion).", "Counting from the valence-band top, the study from r²SCAN's energies, in HSE06's gap of 3.4 eV, has (+1/0) at 2.53 eV. That puts (+1/0) 0.83 eV below HSE06's conduction-band bottom. That study's energy at a charge of 0 isn't plain r²SCAN's, whose self-interaction tends to spread a carrier. The trapped electron's energy is taken from its orbital, as calculated in the same structure without that carrier.", "At a charge of +1, it has 5 O at 2.28 to 2.57 Å and 1 Ag at 2.75 Å, and 2 Ag atoms have moved 1.1 to 1.3 Å off their sites. At a charge of 0, with one unpaired electron and 83% of the atoms' spin on one Mo, it has 5 O at 2.31 to 2.58 Å and 1 Ag at 2.76 Å, and 2 Ag atoms have moved 1.1 to 1.4 Å off their sites. At a charge of +2, with one unpaired electron and 45% of the atoms' spin on one Ag, it has 2 O at 2.08 Å, and one Ag atom has moved 1.5 Å away from it.", "At a charge of +2, DD-RSH-CAM leaves a force of 1.9 eV/Å, net of any in the perfect cell, on an atom, so that state might gain up to some tenths of an eV by relaxing. With self-interaction taken out, the study in r²SCAN traps an electron 0.83 eV from the conduction-band bottom, at a charge of 0. Methods can differ by half an eV or more on such a carrier, even on one structure.", "In the study in r²SCAN, the last hole at a charge of +2 is bound hardly more deeply, if at all, than one that traps itself in the perfect crystal, which gains 0.62 eV with its self-interaction avoided. So it may belong or pass to the host, and that charge may not be stable."], "on_the_method": {"known_error": "This sort of defect wasn't checked systematically, but donors' levels deeper than 0.1 eV were 0.4 eV from measured ones on average, and anion vacancies' 0.2 eV."}}, "run_times": {"this_property": ["Our DFT code, r²SCAN DFPT permittivity and Born charges with their ground state (72 atoms, 20 k-points, further k-points of its own for the field's response): 5.1 min on 16 vCPUs (Intel Xeon).", "Our DFT code, RPA@r²SCAN dielectric matrix at one q-point with its ground state (72 atoms, 2 k-points, 3,815 empty bands, 100 eV screening cutoff): 13 min on 16 vCPUs (Intel Xeon).", "Our DFT code, DD-RSH-CAM single point (72 atoms, 6 k-points): 4.5 min on 32 vCPUs (Intel Xeon).", "Our DFT code, DD-RSH-CAM's screened stand-in single point with band energies (72 atoms, 6 k-points, bands at 1 k-point): 7.2 min on 32 vCPUs (Intel Xeon).", "Our DFT code, r²SCAN single point (72 atoms, 12 k-points): 20 s on 16 vCPUs (Intel Xeon).", "Our DFT code, HSE06 single point with band energies (72 atoms, 6 k-points, bands at 1 k-point): 4.4 min on 32 vCPUs (Intel Xeon).", "Our DFT code, r²SCAN single point with band energies (72 atoms, 24 k-points, bands at 4 k-points): 16 s on 16 vCPUs (AMD EPYC).", "Our DFT code, r²SCAN DFPT Γ-point phonons, permittivity and Born charges with their ground state (72 atoms, 20 k-points, further k-points of its own for the field's response): 19 min on 16 vCPUs (Intel Xeon).", "pydefect, finite-size charge corrections, 25 runs: 2 to 3 s each on 4 vCPUs, summing to 54 s.", "Its runs, timed or not, include those on the perfect crystal, and the semilocal search for the defect's structures."]}}